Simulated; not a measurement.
{"formula": "Pb2Ti4O9F2", "space_group": "C2/m", "property": "refractive index and optical absorption", "method": {"name": "r²SCAN by independent particles, moved to HSE06's gap, without excitons, local fields, phonons or spin–orbit coupling", "program": "dft", "known_error": "In our tests on 54 crystals with direct gaps over 1.2 eV, it missed the refractive index measured below the gap by 3% on average, while Abbe numbers were about a quarter too high, and absorption near the edge was often only half the measured."}, "notes": ["If p, d or f levels of Pb form a band edge, spin–orbit coupling mixes them, which can brighten a weak or forbidden transition, though not one that parity forbids, and can shrink the spread between polarisations.", "The onsets share the error of HSE06's gap. In our tests on 25 oxides of early transition metals to which it gave 2 to 4 eV, HSE06 missed the measured gap, mostly an edge of absorption, by 0.4 eV on average, and was usually too wide.", "In our tests on five halides of Tl or Pb, HSE06's gap with the coupling was 0.4 to 1.0 eV narrower than the measured one.", "Coordinates of k are in the reciprocal axes of the conventional cell.", "The remaining notes are on the crystal's structure and ground state.", "The gap in r²SCAN is typically 20 to 30% too narrow, by our tests."], "values": {"refractive_index_at_long_wavelengths": 2.24, "electronic_permittivity": 5.01, "refractive_index_at_589_nm": 2.32, "refractive_index_at_589_nm_by_polarisation": {"perpendicular to the bc plane": 2.28, "along b": 2.33, "along c": 2.35}, "birefringence_at_long_wavelengths": 0.056, "birefringence_at_589_nm": 0.07, "abbe_number": 22, "onset_of_direct_absorption_at_1_per_μm_eV": 4.34, "onset_above_band_gap_eV": 0.6, "onset_of_direct_absorption_at_10_per_μm_eV": 4.67, "direct_absorption_at_589_nm_per_μm": 0, "efficiency_of_an_ideal_solar_cell_0.5_μm_thick_by_direct_absorption_percent": 0.0}, "structure": {"cell": {"a": 14.771, "b": 3.819, "c": 10.272, "beta": 133.09}, "sites": [["Pb", "4i", 0.4166, 0, 0.1605], ["Ti", "4i", 0.1214, 0, 0.5469], ["Ti", "4i", 0.16, 0, 0.2255], ["O", "2a", 0, 0, 0], ["O", "4i", 0.0617, 0, 0.6632], ["O", "4i", 0.1202, 0, 0.3527], ["O", "4i", 0.3021, 0, 0.758], ["O", "4i", 0.3517, 0, 0.4293], ["F", "4i", 0.2147, 0, 0.064]], "relaxed_in": "r²SCAN", "starting_structure": "a calculated one from the Materials Project"}, "measured": ["The measured optical gap is 3 eV, at an unstated temperature, by diffuse reflectance spectroscopy, taken here to be of the form with space group C2/m (Wakayama et al., Journal of Physical Chemistry C, 2018).", "A measured optical gap includes the effect of vibrations, which usually narrow it, by as much as 1 eV in the widest gaps. The exciton's binding lowers it too, and only some calculations include that. It can lie above a calculated one where the gap is indirect or forbidden, or where it is read from a Tauc plot, which depends on the kind of transition that is assumed."], "ground_state": {"method": "r²SCAN", "program": "dft", "energy_above_hull_meV_per_atom": 0, "magnetic_order": "none"}, "notes_on_the_results": {"notes": ["Every transition is moved up by 1.05 eV, which makes the least direct gap 4.08 eV, as in HSE06. The band gap in HSE06 is 3.74 eV, and without phonons nothing is absorbed between the two.", "The transition across r²SCAN's least direct gap, at a point near k = (0.29, 0, 0.24), is forbidden or nearly so: its Kane energy 2|p|²/m is under 0.01 eV. The first transition at that point whose mean Kane energy is 1 eV or more lies 0.70 eV higher.", "Some polarisation reaches 1 per μm at 4.16 eV, and at 4.60 eV all of them do, a spread of 0.45 eV. The first polarisation lies along b and the last nearly perpendicular to the bc plane, 90° apart.", "Up to 11 eV, the mean ε₂, smoothed, has peaks of 7.0 at 6.0 eV and 7.5 at 7.9 eV."]}, "run_times": {"this_property": ["HSE06 single point with band energies (17 atoms, 60 k-points, bands at 6 k-points): 32 s on 16 vCPUs (AMD EPYC).", "r²SCAN single point with independent-particle optics, 2 runs (17 atoms, 81 k-points): 23 s (1 k-point for the optics, 47 empty bands) and 8.3 min (68 empty bands) on 4 vCPUs (AMD EPYC).", "Together these used 43 vCPU-minutes."]}}